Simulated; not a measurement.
{"formula": "MgSnTeO6", "space_group": "P-31c", "property": "Mössbauer parameters", "of": {"nucleus": "119Sn"}, "method": {"name": "r²SCAN", "program": "dft", "known_error": "In our tests its isomer shifts missed 27 measured ones by 0.12 mm/s on average, and its splittings were typically a quarter off, and too large for tin(II)."}, "notes": ["The parameters are for atoms at rest. Velocities are for the γ ray of 23.87 keV. The splitting has the sign of eQVzz, for the excited level's tabulated quadrupole moment Q of −132 mb (Stone, IAEA, INDC(NDS)-0833, 2021).", "The isomer shift is against CaSnO₃ or SnO₂, from the density at the nucleus by a straight line that is fitted to the measured shifts of 27 sites. How well it ranks similar crystals hasn't been tested.", "Spin–orbit coupling is left out, which can move the gradients at and beside Sn and Te. In our tests it moved some heavy elements' by next to nothing, and Bi's in Bi₂Se₃ by over half.", "The remaining notes are on the crystal's structure and ground state.", "The gap of an oxide of Zn, Cd, In or tetravalent Sn in r²SCAN is often half the real one."], "structure": {"cell": {"a": 5.089, "c": 8.858}, "sites": [["Mg", "2c", "1/3", "2/3", 0.25], ["Sn", "2b", 0, 0, 0], ["Te", "2d", "2/3", "1/3", 0.25], ["O", "12i", 0.0181, 0.3511, 0.63]], "relaxed_in": "r²SCAN", "starting_structure": "a calculated one from the Alexandria database"}, "values": {"sites": {"Sn": {"isomer_shift_mm_per_s": -0.01, "quadrupole_splitting_mm_per_s": 0.01, "Vzz_1e21_V_per_m2": -0.152, "asymmetry": 0, "Vzz_axis": "along c"}}}, "ground_state": {"method": "r²SCAN", "program": "dft", "energy_above_hull_meV_per_atom": 57, "magnetic_order": "none"}, "notes_on_the_results": {"notes": ["By Löwdin's projections, Sn's valence shell holds 0.82 s and 1.43 p electrons, of which the p orbital along the axis of Vzz holds 0.48 electrons, and the two across it 0.47 each on average. These counts move charge from anions to cations, so they compare only between sites with like neighbours, and to about 0.03 electron. In our tests an imbalance of under 0.2 electron followed the gradient poorly. In a few test crystals an s electron was worth about +3.6 mm/s of shift, and a p electron −0.4.", "The remaining notes are on the crystal's structure and ground state.", "The crystal lies 57 meV per atom above another structure of this formula, one built by analogy with a form of MnSnTeO₆, in space group P321."]}, "run_times": {"this_property": ["r²SCAN single point with electric field gradients (18 atoms, 320 k-points): 20 s on 4 vCPUs (Intel Xeon).", "r²SCAN single point (18 atoms, 320 k-points): 30 s on 4 vCPUs (Intel Xeon).", "Together these used 3.3 vCPU-minutes."]}}